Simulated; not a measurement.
{"film": "amorphous GeSe", "gas": "Ar", "method": "Plane-wave PAW DFT in VASP 6.6.1, at Γ, in fixed periodic cells with one neutral molecule or atom of the gas. The learned potential PET-MAD-S 1.6, with D3, proposed the sites and paths, and chose the optimiser's steps. Any structure here was then relaxed on r²SCAN+rVV10's own forces, with a cutoff of 400 eV and VASP's standard PAW datasets for most non-metals. Those settings also gave the vibrations, and leave multiple bonds such as N₂'s about 1% too long. Energies are single points at those structures, with more accurate datasets and a cutoff of 600 eV, in r²SCAN+rVV10, rev-vdW-DF2, PBE0-D3(BJ) and r²SCAN. The last lacks long-range dispersion, and any of them may prefer another site or path than the first's. Spin is assumed to be absent. Energies have no zero-point or thermal term, unless they say so.", "cells": "The film is modelled by 6 periodic cells, with no surface, which were chosen from 10 for a low energy and a wide gap. First a learned NEP potential quenched them from the melt at a median of about 0.5 K/ps under 0.3 GPa, and the learned PET-MAD-S 1.6 annealed those. r²SCAN, in an earlier build of our DFT code, then aged each by keeping whichever of over 100 local disturbances lowered it, and r²SCAN+rVV10 relaxed it to zero stress. This case tried 5 of them, with their atoms relaxed again in VASP.", "check_against_measurements": "This case has no verdict of its own. r²SCAN+rVV10's medians, with zero-point energy, were compared with measurements by marks that were set beforehand. Plain, melt-quenched amorphous SiO₂ passes, against silica glass. For He, Ne, H₂, O₂, Ar and N₂ the barriers to diffusion are off by 0.11 eV (14%) on average, and the permeabilities, at 200 to 1,000 °C, by a factor of 5. With Kr too, the permeabilities' activation energies are off by 0.16 eV (19%). Ar's barriers are too high, and O₂'s and N₂'s too low. SiO₂ of ordinary density that was built by bond switching is too open: its permeabilities are about 30 times too high, and their activation energies just miss their mark of 25%. A looser set of four barriers to diffusion, whose real films may differ from these cells, is off by 44%, and misses its mark of 35%. He's in amorphous ZrSiO₄ is within 1%, and water's is too low by under 10% in SiO₂ and by about a quarter in porous SiCOH, but H₂'s in hydrogenated carbon is six times too high. Against membranes that probably have pores or defects, with no mark, the activation energies of He and H₂ in SiC:H are six to eight times too high, and in the most methylated SiCOH, He's is about 20% too high and CO₂'s a third of the measured one. So a deposited film may pass a gas far more easily than these cells do.", "known_errors": "These are of the barrier to permeation in r²SCAN+rVV10, with percentages of the values' mean size. A case's cells scatter by 0.42 eV (37%) on average, as a standard deviation, so a median of five is itself rough. In cells of 22 films, nearly all of light elements, eight k-points or single points in a second code (our DFT code) each moved it by under 0.01 eV (under 1%) on average. Relaxing at the final settings moved it by 0.02 eV (1%), mostly through one cell that fell by a fifth. In the learned potential, eight copies of the cell with one molecule lowered it by 0.04 eV (3%) on average, and by up to 0.12 eV, in the 20 that converged. A harder search from another seed gave the same value, to 0.03 eV, in 24 of 28 cells, a lower one in two, a higher one in one, and no path in one. ", "film_alone": {"atoms_in_a_cell": {"Ge": 52, "Se": 52}, "density_g_per_cm3": 4.74, "median_gap_at_Γ_eV": {"r²SCAN+rVV10": 0.9, "rev-vdW-DF2": 0.73, "PBE0-D3(BJ)": 1.92, "r²SCAN": 0.91}}, "definitions": "A cell's path is the lowest that was found on which the gas can go on without end, in any one direction, through the periodic film. A window is a narrow place between two voids, and a top is a maximum of the energy along a path. The barrier to permeation is the highest top's energy minus the free gas's, and is negative where the whole path lies below that. The barrier to diffusion is that top's energy minus the cell's lowest site's, for a gas that has come to equilibrium among the sites. The gas has to stay whole, with no new covalent bond, though it may bind to a metal's ion, and H₂O, NH₃, HF and H₂ to any cation. Nothing here includes pinholes, cracks, grain boundaries, pores wider than a cell or transport after a reaction, any of which can carry far more in a real film. The potential searched the windows, dropping any hop in which the gas reacts, and it alone shows that a path joins up. DFT converged those of its tops that could be the highest, and their rivals, and then relaxed to both sides of the highest. A ring is a loop of the film's bonds at that top. The gas is followed in straight lines from the top to the minima on both sides, and may cross the smallest ring well before or after the top, which counts only if that ring is still whole. A larger ring is also named if one was found around the gas at the top. A top's lowest vibration is taken for the one along the path, and is left out. The gas's vibrations are harmonic, with the film held. One whose force constant is negative or under 0.05 eV/Å² is listed as soft, and is raised to that wherever it's used. The film's strain energy is that of its atoms as they stand, with the gas taken away, minus the relaxed film's. Two of the film's atoms count as bonded up to 0.33 Å beyond their covalent radii's sum, but not a metal to a metal, Si or Ge, nor two cations that only share an edge. A bond is listed as broken or made only if their distance also changes by more than 0.5 Å.", "cells_with_a_value": 5, "median_barrier_to_permeation_eV": {"r²SCAN+rVV10": 1.53, "rev-vdW-DF2": 1.42, "PBE0-D3(BJ)": 1.5, "r²SCAN": 1.77}, "methods_with_dispersion_agree_on_that": {"on_the_sign": true, "spread_eV": 0.11, "as_a_percent_of_r²SCAN+rVV10's": 7}, "median_barrier_to_diffusion_eV": {"r²SCAN+rVV10": 1.5, "rev-vdW-DF2": 1.28, "PBE0-D3(BJ)": 1.48, "r²SCAN": 1.52}, "r²SCAN+rVV10's_medians_with_the_gas's_zero-point_energy_eV": {"permeation": 1.56, "diffusion": 1.49}, "rough_permeability": {"about": "By transition-state theory at each cell's highest top alone: (kT/h) × (q_top/q_gas) × exp(−E/kT) × L²/(3V) ÷ RT. E is the barrier to permeation with no zero-point energy, L the path's repeat and V the cell's volume. q_top is the partition function of the gas's vibrations there, less the lowest, and q_gas the free ideal gas's in a unit volume, both from the bottoms of their wells. Every method takes r²SCAN+rVV10's vibrations. For a dilute gas, the flux through a film is this times the difference in pressure, divided by the thickness. It leaves out other paths and tops, tunnelling, the film's own motion and any change in the film on heating. It's therefore uncertain by a power of ten at best, and by many where the barrier is high, the film is cold or the cells differ.", "median_log10_of_mol_per_m_s_Pa": {"25 °C": {"r²SCAN+rVV10": -40.1, "rev-vdW-DF2": -38.2, "PBE0-D3(BJ)": -39.6, "r²SCAN": -44.1}, "200 °C": {"r²SCAN+rVV10": -30.4, "rev-vdW-DF2": -29.2, "PBE0-D3(BJ)": -30.1, "r²SCAN": -32.9}, "400 °C": {"r²SCAN+rVV10": -25.5, "rev-vdW-DF2": -24.6, "PBE0-D3(BJ)": -25.2, "r²SCAN": -27.2}}, "r²SCAN+rVV10's_in_each_cell": {"25 °C": [-31.6, -44.4, -40.1, -56.3, -39.0], "200 °C": [-25.2, -33.0, -30.4, -40.7, -29.7], "400 °C": [-21.9, -27.3, -25.5, -32.7, -25.0]}}, "by_cell": {"cell 1": {"search": "The potential tried 71 windows and relaxed 11 hops among 24 sites, in 9,807 force calls. The path repeats after 14.2 Å. DFT was run at 1 of its 3 tops, and at 0 of rival paths.", "highest_top": {"energy_above_the_free_gas_eV": {"r²SCAN+rVV10": 1.01, "rev-vdW-DF2": 1.01, "PBE0-D3(BJ)": 1.03, "r²SCAN": 1.25}, "r²SCAN+rVV10": {"it_is": "the highest of a few structures that were relaxed across the path, as no saddle converged near the proposed one", "zero-point_energy_above_the_free_gas's_eV": 0.02, "gas's_wavenumbers_per_cm": [160, 190], "nearest_contacts_Å": "Ar···Se 2.97, Ar···Ge 3.05, Ar···Ge 3.12, Ar···Se 3.12, Ar···Ge 3.19, Ar···Ge 3.28", "gas's_Bader_charge": -0.06, "from_its_centre_to_the_untouched_film's_nearest_atom_Å": 2.32, "film's_largest_move_Å": "Se 0.71", "film's_strain_energy_eV": 0.48, "film's_bonds_changed": "none", "film's_atoms_within_4_Å_of_that_centre": "Se -0.67 2.89 0.25; Ge 2.57 -1.33 0.97; Ge -1.52 -2.68 -0.49; Se -2.27 -0.94 -1.92; Ge 2.55 1.14 1.53; Ge 0.92 -3.13 0.27; Se 1.26 -1.53 -2.82; Se -2.56 -1.93 1.57; Ge -3.23 1.33 0.88; Ge 0.79 2.99 2.24"}}, "barrier_to_diffusion_eV": {"r²SCAN+rVV10": 1.26, "rev-vdW-DF2": 1.22, "PBE0-D3(BJ)": 1.26, "r²SCAN": 1.27}, "the_step_across_that_top_in_r²SCAN+rVV10": {"gas's_move_Å": 9.4, "film's_largest_move_Å": 0.5, "smallest_ring_found_that_the_gas_passes_through": "Ge₁₀Se₅", "larger_ring_found_around_the_gas_at_the_top": "Ge₁₀Se₆", "top_above_the_minima_on_its_two_sides,_at_the_relaxations'_settings_eV": [0.79, 1.26]}}, "cell 2": {"search": "The potential tried 79 windows and relaxed 94 hops among 56 sites, in 46,759 force calls. The path repeats after 19.4 Å. DFT was run at 9 of its 14 tops, and at 19 of rival paths.", "highest_top": {"energy_above_the_free_gas_eV": {"r²SCAN+rVV10": 1.79, "rev-vdW-DF2": 1.61, "PBE0-D3(BJ)": 1.82, "r²SCAN": 2.05}, "r²SCAN+rVV10": {"it_is": "a converged saddle", "zero-point_energy_above_the_free_gas's_eV": 0.02, "gas's_wavenumbers_per_cm": [120, 180], "nearest_contacts_Å": "Ar···Se 3.00, Ar···Se 3.08, Ar···Ge 3.22, Ar···Ge 3.26, Ar···Se 3.32, Ar···Ge 3.36", "gas's_Bader_charge": -0.06, "from_its_centre_to_the_untouched_film's_nearest_atom_Å": 2.15, "film's_largest_move_Å": "Se 1.33", "film's_strain_energy_eV": 1.36, "part_of_that_which_stays_once_the_film_is_relaxed_without_the_gas_eV": 0.04, "film's_bonds_changed": {"broken": {"Ge–Se": 1, "Ge–Ge": 1}, "made": {"Ge–Se": 2}}, "film's_atoms_within_4_Å_of_that_centre": "Se 0.64 -2.17 -1.98; Se -2.21 2.08 0.55; Ge 2.79 1.49 -0.63; Ge 2.44 -0.44 2.12; Se -1.42 -0.95 2.84; Ge -0.83 -0.49 -3.21; Ge -0.91 -3.26 -0.21; Ge -1.52 1.41 2.71; Se 0.53 1.45 -3.27; Se 3.18 -2.18 0.42; Se -3.17 -2.21 -0.53"}}, "barrier_to_diffusion_eV": {"r²SCAN+rVV10": 1.5, "rev-vdW-DF2": 1.28, "PBE0-D3(BJ)": 1.48, "r²SCAN": 1.52}, "the_step_across_that_top_in_r²SCAN+rVV10": {"gas's_move_Å": 1.2, "film's_largest_move_Å": 1.7, "smallest_ring_found_that_the_gas_passes_through": "Ge₁₀Se₈", "top_above_the_minima_on_its_two_sides,_at_the_relaxations'_settings_eV": [0.67, 0.53]}}, "cell 3": {"search": "The potential tried 77 windows and relaxed 44 hops among 37 sites, in 29,074 force calls. The path repeats after 20.1 Å. DFT was run at 6 of its 9 tops, and at 2 of rival paths.", "highest_top": {"energy_above_the_free_gas_eV": {"r²SCAN+rVV10": 1.53, "rev-vdW-DF2": 1.42, "PBE0-D3(BJ)": 1.5, "r²SCAN": 1.77}, "r²SCAN+rVV10": {"it_is": "the highest of a few structures that were relaxed across the path, as no saddle converged near the proposed one", "zero-point_energy_above_the_free_gas's_eV": 0.02, "gas's_wavenumbers_per_cm": [160, 190], "nearest_contacts_Å": "Ar···Se 2.93, Ar···Se 2.97, Ar···Se 3.02, Ar···Se 3.43, Ar···Ge 3.54, Ar···Ge 3.63", "gas's_Bader_charge": -0.05, "from_its_centre_to_the_untouched_film's_nearest_atom_Å": 1.97, "film's_largest_move_Å": "Se 1.10", "film's_strain_energy_eV": 0.97, "film's_bonds_changed": "none", "film's_atoms_within_4_Å_of_that_centre": "Se 1.17 -1.63 2.14; Se 0.12 -0.31 -2.95; Se -2.11 2.06 0.65; Se 3.27 0.94 -0.42; Ge 0.14 2.18 -2.79; Ge -3.58 -0.04 0.62; Ge 2.05 -3.07 0.24; Ge -2.40 -0.96 -2.75; Ge -2.04 2.75 -1.64; Ge 3.42 -1.33 -1.10; Se -1.73 -3.50 0.06"}}, "barrier_to_diffusion_eV": {"r²SCAN+rVV10": 1.72, "rev-vdW-DF2": 1.59, "PBE0-D3(BJ)": 1.69, "r²SCAN": 1.75}, "the_step_across_that_top_in_r²SCAN+rVV10": {"gas's_move_Å": 4.0, "film's_largest_move_Å": 1.3, "smallest_ring_found_that_the_gas_passes_through": "Ge₈Se₅", "top_above_the_minima_on_its_two_sides,_at_the_relaxations'_settings_eV": [0.22, 1.44]}}, "cell 4": {"search": "The potential tried 89 windows and relaxed 46 hops among 70 sites, in 28,349 force calls. The path repeats after 19.5 Å. DFT was run at 2 of its 12 tops, and at 0 of rival paths.", "highest_top": {"energy_above_the_free_gas_eV": {"r²SCAN+rVV10": 2.48, "rev-vdW-DF2": 2.53, "PBE0-D3(BJ)": 2.57, "r²SCAN": 2.72}, "r²SCAN+rVV10": {"it_is": "a converged saddle", "zero-point_energy_above_the_free_gas's_eV": 0.02, "gas's_wavenumbers_per_cm": [190, 210], "nearest_contacts_Å": "Ar···Ge 2.80, Ar···Se 3.00, Ar···Se 3.03, Ar···Ge 3.12, Ar···Ge 3.15, Ar···Ge 3.17", "gas's_Bader_charge": -0.08, "from_its_centre_to_the_untouched_film's_nearest_atom_Å": 2.15, "film's_largest_move_Å": "Se 1.15", "film's_strain_energy_eV": 1.38, "film's_bonds_changed": {"broken": {"Ge–Se": 1}}, "film's_atoms_within_4_Å_of_that_centre": "Ge -1.20 0.32 -2.51; Se -0.32 -2.67 1.34; Se 1.30 2.65 0.69; Ge 1.34 -2.73 -0.68; Ge 0.84 -1.13 2.82; Ge -0.90 2.52 1.70; Se -0.09 -2.03 -2.68; Se 3.33 -0.18 0.49; Ge -0.95 0.56 3.32; Se -2.91 1.94 0.52; Ge 2.37 1.01 2.45; Ge -3.15 0.27 2.26"}}, "barrier_to_diffusion_eV": {"r²SCAN+rVV10": 2.05, "rev-vdW-DF2": 2.03, "PBE0-D3(BJ)": 2.3, "r²SCAN": 2.05}, "the_step_across_that_top_in_r²SCAN+rVV10": {"gas's_move_Å": 4.3, "film's_largest_move_Å": 1.0, "smallest_ring_found_that_the_gas_passes_through": "Ge₇Se₆", "top_above_the_minima_on_its_two_sides,_at_the_relaxations'_settings_eV": [1.16, 1.15]}}, "cell 5": {"search": "The potential tried 92 windows and relaxed 29 hops among 36 sites, in 20,968 force calls. The path repeats after 14.3 Å. DFT was run at 3 of its 4 tops, and at 0 of rival paths.", "highest_top": {"energy_above_the_free_gas_eV": {"r²SCAN+rVV10": 1.47, "rev-vdW-DF2": 1.41, "PBE0-D3(BJ)": 1.45, "r²SCAN": 1.7}, "r²SCAN+rVV10": {"it_is": "the highest of a few structures that were relaxed across the path, as no saddle converged near the proposed one", "zero-point_energy_above_the_free_gas's_eV": 0.02, "gas's_wavenumbers_per_cm": [80, 210], "nearest_contacts_Å": "Ar···Se 3.00, Ar···Se 3.04, Ar···Se 3.37, Ar···Se 3.54, Ar···Ge 3.58, Ar···Ge 3.63", "gas's_Bader_charge": -0.05, "from_its_centre_to_the_untouched_film's_nearest_atom_Å": 1.83, "film's_largest_move_Å": "Se 1.41", "film's_strain_energy_eV": 1.12, "film's_bonds_changed": "none", "film's_atoms_within_4_Å_of_that_centre": "Se 0.73 0.76 2.80; Se -0.63 -1.26 -2.70; Se -2.05 2.43 -1.13; Se 2.45 -2.32 -1.08; Ge 0.22 -3.19 -1.60; Ge 2.85 -1.68 1.48; Se 1.28 1.11 -3.29; Ge 0.98 -1.68 3.24; Ge -2.59 -2.29 1.88"}}, "barrier_to_diffusion_eV": {"r²SCAN+rVV10": 1.3, "rev-vdW-DF2": 1.2, "PBE0-D3(BJ)": 1.26, "r²SCAN": 1.29}, "the_step_across_that_top_in_r²SCAN+rVV10": {"gas's_move_Å": 4.3, "film's_largest_move_Å": 1.0, "smallest_ring_found_that_the_gas_passes_through": "Ge₉Se₅", "larger_ring_found_around_the_gas_at_the_top": "Ge₁₁Se₅", "top_above_the_minima_on_its_two_sides,_at_the_relaxations'_settings_eV": [1.3, 0.52]}}}, "run_times": ["r²SCAN+rVV10 relaxation and vibrations of the free gas, in VASP (1 atoms): 98 s on 16 vCPUs (Intel Xeon).", "single points in r²SCAN+rVV10, then rev-vdW-DF2, then r²SCAN, then PBE0-D3(BJ), in VASP, 16 runs (1 to 105 atoms): 177 to 10,136 s each on 16 vCPUs (AMD EPYC, Intel Xeon).", "r²SCAN+rVV10 relaxation of the film alone, in VASP, 13 runs (104 atoms): 705 to 5,268 s each on 16 vCPUs (AMD EPYC, Intel Xeon).", "the search for sites and paths with the learned potential PET-MAD-S 1.6, 5 runs (105 atoms): 962 to 5,869 s each on 16 vCPUs (AMD EPYC, Intel Xeon).", "r²SCAN+rVV10 relaxation of the gas at a site, in VASP, 13 runs (105 atoms): 745 to 7,181 s each on 16 vCPUs (AMD EPYC, Intel Xeon).", "r²SCAN+rVV10 search for the saddle at a top, in VASP, 42 runs (105 atoms): 1,954 to 20,560 s each on 16 vCPUs (AMD EPYC, Intel Xeon).", "r²SCAN+rVV10 relaxations from both sides of the highest top, in VASP, 5 runs (105 atoms): 4,191 to 7,064 s each on 16 vCPUs (AMD EPYC, Intel Xeon).", "single points in r²SCAN+rVV10, in VASP, 10 runs (104 atoms): 1,227 to 2,354 s each on 16 vCPUs (AMD EPYC, Intel Xeon).", "r²SCAN+rVV10 vibrations of the gas in the held film, in VASP, 10 runs (105 atoms): 1,185 to 3,098 s each on 16 vCPUs (AMD EPYC, Intel Xeon).", "r²SCAN+rVV10 second search for a saddle, with the electrons converged to 1e-7 eV, in VASP, 3 runs (105 atoms): 2,346 to 6,464 s each on 16 vCPUs (AMD EPYC, Intel Xeon)."]}